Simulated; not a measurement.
{"material": "amorphous SiO₂/largely crystalline HfO₂ with an oxide layer of 50% Dy and 50% Mg", "family": "dipole layers between amorphous silica and largely crystalline hafnia", "design": {"dopant": "Mg", "codopant": "Dy", "share": 50}, "added_cations_1e14_per_cm2": {"Dy": 3.63, "Mg": 3.63}, "method": "Learned potentials made this structure. NEP89 quenched the two films, and PET-MAD relaxed them, and then, with every mass set to 25 u, melted the middle of the stack at 5000 K, held it at 3200 K for 4.5 ps, cooled it to 1400 K in 9 ps and then to 100 K, and relaxed it. r²SCAN in our DFT code at 500 eV (PAW, Γ point, dipole correction) then relaxed it for up to 12 steps, towards 0.12 eV/Å. Atoms tagged 0 stayed where the potentials put them, and those tagged 2 moved as one body. The undoped stacks' and crystalline oxides' values were calculated beforehand in our DFT code, with the same PAW files. A threshold shift is the vacuum step of a blank, which is the same stack with a layer of HfO₂, less this stack's. The learned potential is poor for open 4f shells, so it melted Y in place of Dy, and only the DFT relaxation tells the two apart. There Dy is trivalent, with its 4f electrons held in the core, so their levels are left out of the gap.", "check_against_measurements": "This method missed its check: for six elements, differences between mean shifts were 0.32 V off, where 0.25 was allowed and predicting no change gives 0.44. That supports a large change's direction, and not its size. The other quantities are unchecked. Measured with Dy alone, in other stacks: about −0.25 V from a 1 nm cap, of which an unknown share reached the interface (Van Elshocht et al., Journal of Vacuum Science and Technology B 27, 209, 2009).", "limits": "There is no silicon channel, gate metal or fixed charge, and the layer was put at the interface by hand. The potentials have no explicit long-range electrostatics. PET-MAD's energies favour large dipoles more than r²SCAN's do, so it probably exaggerates differences between layers. The slab's free faces can set its gap. The melt's height is fixed by an assumed volume for each oxide, which the added thickness mostly repeats.", "note": "This is one small glass. Its step scatters from glass to glass by 0.6 to 1.2 V, depending on the layer, so only the mean of many is a prediction. A state's shares are as our DFT code divides it among the atoms, and another division would give other shares.", "caution": "Some of these results are doubtful; see the notes after them.", "zero_of_the_shifts": "The blank only adds HfO₂ to HfO₂, which should shift nothing, yet its vacuum step lies 0.26 ± 0.05 V from that of the stack with no layer, for an unknown cause. So the zero of these shifts is unsure by about that much, and those from the blank were mostly more negative than the measured ones.", "threshold_shift_of_all_cells_V": {"mean": -0.388, "standard_error": 0.078, "cells": 128, "mean_from_the_stack_with_no_layer": -0.124}, "r2SCAN": {"vacuum_step_hafnia_less_silica_eV": -1.198, "slab_gap_eV": 4.108, "highest_filled_state_shares": {"O": 0.96, "Si": 0.02, "Hf": 0.02, "Mg": 0.0, "Dy": 0.01}, "lowest_empty_state_shares": {"O": 0.39, "Si": 0.0, "Hf": 0.61, "Mg": 0.0, "Dy": 0.0}, "threshold_shift_V": 0.314, "largest_force_left_eV_per_angstrom": 0.075, "dopants": {"Dy": {"effective_coordination_number": 5.58, "oxygen_bond_angstrom": 2.269, "share_of_its_oxygens_on_Si": 0.57, "share_of_its_oxygens_on_Hf": 0.52}, "Mg": {"effective_coordination_number": 3.97, "oxygen_bond_angstrom": 2.001, "share_of_its_oxygens_on_Si": 0.44, "share_of_its_oxygens_on_Hf": 0.69}}, "Si_O_Si_bridges": 40, "oxygens_on_one_Si": 15, "O_O_bonds": 0}, "structure_from_the_learned_potentials": {"cell_angstrom": [10.5, 10.5, 29.0], "elements": "O Si O O O O Si O O O Si O O Si O O Si Si Si O O Si O O O Si Si O Si O O O Si O O Si Si O O Si O Si O Si O O O O Si Si O O Si O O Si O O Si O O O O O O O Si O O O Si O O O Hf O O O O O Hf O O Hf O O Hf O O O Hf O O O Hf O O O Hf O Hf O O O O O O O O O O O Hf O O Hf Hf Hf O O Hf O O Hf Hf Hf Hf Hf Hf Hf O O O Hf Hf Hf O O O O O O Hf O Mg Dy O O Mg O Dy O O O O O Dy O Mg O Mg Dy", "tags": "010010001011001101110100101100110100100110001000000100100001011101101111112212221112112212212112212111222112122222112122222121222111111121111212111111111111111111", "positions_angstrom": [[7.891, 5.193, 6.639], [9.241, 1.58, 10.819], [6.822, 0.282, 8.368], [1.609, 0.13, 8.319], [2.232, 1.177, 10.444], [0.536, 1.276, 6.197], [8.693, 3.921, 7.303], [8.406, 7.182, 8.34], [5.374, 8.49, 12.558], [0.491, 7.145, 8.232], [9.955, 5.902, 12.111], [7.828, 2.051, 10.148], [2.058, 3.404, 5.689], [9.74, 7.282, 9.278], [9.695, 6.168, 10.479], [7.083, 9.007, 10.208], [4.563, 2.6, 8.577], [0.319, 7.794, 14.249], [5.049, 7.0, 11.944], [8.595, 5.098, 12.533], [5.439, 8.671, 8.072], [2.221, 10.25, 13.968], [3.94, 5.146, 5.55], [1.858, 6.798, 5.959], [5.927, 5.694, 8.949], [4.308, 0.776, 6.248], [6.731, 8.557, 13.486], [0.895, 9.326, 14.126], [6.03, 9.64, 9.222], [7.02, 7.79, 6.166], [8.897, 0.174, 11.485], [4.452, 1.43, 12.012], [7.302, 1.797, 8.634], [9.64, 8.657, 10.132], [4.41, 7.724, 5.804], [0.564, 7.515, 6.636], [8.445, 9.192, 11.101], [9.622, 7.086, 6.008], [4.414, 2.258, 5.5], [4.382, 3.038, 11.675], [1.796, 1.316, 14.285], [1.221, 1.483, 9.121], [6.127, 2.892, 8.675], [3.434, 6.524, 6.286], [6.451, 6.286, 11.632], [3.928, 3.719, 7.623], [5.436, 10.142, 5.891], [4.317, 1.161, 7.84], [8.194, 6.815, 6.759], [3.628, 3.622, 6.034], [8.135, 2.38, 7.35], [4.19, 7.125, 10.477], [0.884, 2.815, 6.618], [3.536, 6.479, 7.896], [10.19, 1.404, 9.521], [1.424, 10.497, 6.697], [8.848, 4.271, 8.863], [2.868, 0.084, 5.961], [5.616, 8.594, 6.455], [0.821, 5.094, 12.408], [0.703, 9.109, 6.378], [6.898, 7.14, 14.287], [3.119, 3.656, 12.452], [4.656, 10.153, 10.115], [10.112, 3.799, 6.529], [4.045, 2.992, 10.044], [4.635, 6.524, 9.064], [1.507, 2.741, 8.134], [8.025, 8.593, 12.51], [10.225, 7.348, 12.796], [3.543, 0.368, 11.178], [2.814, 10.051, 12.419], [2.945, 0.455, 19.817], [3.312, 9.939, 15.167], [10.166, 0.583, 21.971], [8.419, 9.967, 21.684], [10.23, 5.866, 19.905], [6.667, 9.645, 23.496], [8.418, 7.243, 21.492], [8.414, 1.994, 21.484], [1.308, 2.516, 16.04], [3.835, 8.595, 18.524], [6.888, 5.97, 19.825], [4.916, 8.498, 23.073], [1.522, 6.44, 17.851], [6.752, 9.656, 14.629], [1.415, 8.499, 23.076], [1.415, 4.721, 21.686], [2.816, 3.478, 19.689], [4.916, 9.968, 21.681], [8.415, 3.245, 23.07], [6.778, 0.584, 19.821], [8.417, 4.718, 21.684], [1.584, 6.838, 14.593], [8.55, 7.423, 19.419], [3.167, 1.952, 23.44], [3.171, 7.204, 23.449], [6.109, 7.76, 17.341], [6.666, 5.832, 21.975], [0.966, 3.54, 17.86], [8.65, 2.258, 16.097], [10.112, 8.735, 19.531], [4.914, 4.72, 21.685], [6.663, 7.204, 23.444], [6.665, 1.953, 23.438], [2.026, 4.139, 15.095], [8.5, 3.347, 17.756], [4.912, 7.245, 21.489], [8.418, 8.81, 17.61], [4.914, 1.994, 21.484], [10.162, 1.951, 23.443], [1.415, 9.969, 21.683], [3.166, 0.583, 21.969], [1.413, 7.247, 21.494], [5.838, 3.694, 11.951], [8.076, 2.025, 19.356], [8.417, 8.497, 23.075], [3.3, 10.094, 17.179], [3.165, 9.645, 23.496], [1.412, 1.996, 21.486], [4.914, 3.245, 23.07], [10.168, 9.644, 23.5], [10.163, 7.202, 23.452], [7.75, 7.24, 16.154], [10.165, 5.835, 21.978], [1.449, 5.034, 19.184], [1.414, 3.247, 23.072], [6.668, 0.582, 21.968], [3.165, 5.835, 21.977], [5.084, 7.062, 19.153], [6.709, 8.444, 19.694], [3.106, 6.206, 19.904], [8.507, 6.221, 17.809], [7.01, 4.82, 18.001], [9.976, 10.126, 17.961], [6.634, 9.763, 18.189], [6.665, 4.393, 23.498], [2.571, 1.479, 17.341], [7.063, 5.253, 15.972], [5.033, 5.214, 18.308], [9.641, 7.61, 15.371], [10.165, 4.392, 23.5], [1.765, 1.867, 19.26], [3.164, 4.393, 23.5], [2.57, 5.445, 13.45], [6.639, 5.05, 13.634], [1.367, 9.523, 17.672], [4.353, 6.106, 13.078], [1.37, 5.722, 16.098], [10.346, 1.068, 16.561], [1.782, 8.156, 19.407], [10.091, 3.076, 14.986], [10.198, 1.083, 19.512], [6.572, 3.282, 19.362], [8.072, 0.778, 17.677], [6.965, 2.208, 15.167], [7.4, 4.695, 10.391], [9.82, 2.597, 11.843], [5.821, 0.667, 15.224], [5.24, 0.192, 17.074], [4.744, 3.626, 19.853], [0.993, 3.028, 13.002]]}, "structure_after_r2SCAN": {"cell_angstrom": [10.5, 10.5, 29.0], "elements": "O Si O O O O Si O O O Si O O Si O O Si Si Si O O Si O O O Si Si O Si O O O Si O O Si Si O O Si O Si O Si O O O O Si Si O O Si O O Si O O Si O O O O O O O Si O O O Si O O O Hf O O O O O Hf O O Hf O O Hf O O O Hf O O O Hf O O O Hf O Hf O O O O O O O O O O O Hf O O Hf Hf Hf O O Hf O O Hf Hf Hf Hf Hf Hf Hf O O O Hf Hf Hf O O O O O O Hf O Mg Dy O O Mg O Dy O O O O O Dy O Mg O Mg Dy", "tags": "010010001011001101110100101100110100100110001000000100100001011101101111112212221112112212212112212111222112122222112122222121222111111121111212111111111111111111", "positions_angstrom": [[7.891, 5.193, 6.639], [9.244, 1.6, 10.783], [6.822, 0.282, 8.368], [1.609, 0.13, 8.319], [2.227, 1.184, 10.455], [0.536, 1.276, 6.197], [8.693, 3.921, 7.303], [8.406, 7.182, 8.34], [5.502, 8.448, 12.562], [0.491, 7.145, 8.232], [10.061, 5.885, 12.035], [7.815, 2.033, 10.142], [2.058, 3.404, 5.689], [9.74, 7.282, 9.278], [9.731, 6.155, 10.433], [7.101, 9.046, 10.217], [4.563, 2.6, 8.577], [0.67, 7.718, 14.04], [5.182, 6.976, 11.903], [8.705, 5.124, 12.517], [5.439, 8.671, 8.072], [2.456, 10.212, 13.876], [3.94, 5.146, 5.55], [1.858, 6.798, 5.959], [5.927, 5.651, 8.905], [4.308, 0.776, 6.248], [6.893, 8.487, 13.441], [1.124, 9.282, 14.102], [6.03, 9.64, 9.222], [7.02, 7.79, 6.166], [8.938, 0.199, 11.488], [4.507, 1.384, 11.953], [7.302, 1.797, 8.634], [9.667, 8.686, 10.078], [4.41, 7.724, 5.804], [0.564, 7.515, 6.636], [8.495, 9.221, 11.06], [9.622, 7.086, 6.008], [4.414, 2.258, 5.5], [4.452, 2.991, 11.627], [2.007, 1.272, 14.089], [1.221, 1.483, 9.121], [6.127, 2.892, 8.675], [3.434, 6.524, 6.286], [6.582, 6.311, 11.52], [3.928, 3.719, 7.623], [5.436, 10.142, 5.891], [4.317, 1.161, 7.84], [8.194, 6.815, 6.759], [3.628, 3.622, 6.034], [8.135, 2.38, 7.35], [4.26, 7.115, 10.476], [0.884, 2.815, 6.618], [3.536, 6.479, 7.896], [10.181, 1.384, 9.482], [1.424, 10.497, 6.697], [8.848, 4.271, 8.863], [2.868, 0.084, 5.961], [5.616, 8.594, 6.455], [0.923, 5.058, 12.284], [0.703, 9.109, 6.378], [7.096, 7.036, 14.153], [3.23, 3.613, 12.441], [4.653, 10.132, 10.063], [10.112, 3.799, 6.529], [4.024, 2.976, 10.029], [4.648, 6.492, 9.052], [1.507, 2.741, 8.134], [8.171, 8.544, 12.453], [10.443, 7.364, 12.635], [3.569, 0.345, 11.116], [2.92, 9.935, 12.306], [3.275, 0.13, 19.295], [3.658, 9.992, 14.983], [10.525, 0.237, 21.583], [8.778, 9.62, 21.296], [10.582, 5.561, 19.542], [7.026, 9.298, 23.107], [8.776, 6.897, 21.104], [8.773, 1.647, 21.096], [1.361, 2.334, 15.826], [4.163, 8.28, 18.243], [7.229, 5.644, 19.457], [5.274, 8.151, 22.685], [1.794, 6.124, 17.502], [6.97, 9.576, 14.596], [1.774, 8.153, 22.688], [1.774, 4.374, 21.298], [3.168, 3.171, 19.321], [5.274, 9.622, 21.293], [8.774, 2.898, 22.682], [7.127, 0.242, 19.457], [8.775, 4.372, 21.296], [1.972, 6.824, 14.323], [8.884, 7.104, 19.064], [3.526, 1.606, 23.052], [3.529, 6.857, 23.061], [6.431, 7.43, 17.019], [7.025, 5.486, 21.587], [1.064, 3.168, 17.751], [8.704, 1.78, 15.663], [10.441, 8.409, 19.176], [5.272, 4.373, 21.297], [7.021, 6.858, 23.055], [7.024, 1.606, 23.05], [1.877, 4.066, 14.926], [8.712, 2.925, 17.29], [5.271, 6.898, 21.101], [8.748, 8.454, 17.258], [5.272, 1.647, 21.096], [10.521, 1.605, 23.055], [1.774, 9.622, 21.295], [3.524, 0.237, 21.581], [1.771, 6.9, 21.106], [5.915, 3.637, 11.831], [8.414, 1.658, 18.964], [8.776, 8.15, 22.687], [3.583, 9.956, 17.133], [3.523, 9.299, 23.108], [1.771, 1.65, 21.098], [5.273, 2.898, 22.682], [10.526, 9.297, 23.111], [10.522, 6.855, 23.064], [8.093, 6.916, 15.904], [10.524, 5.488, 21.59], [1.785, 4.723, 18.829], [1.773, 2.9, 22.684], [7.026, 0.235, 21.58], [3.523, 5.488, 21.589], [5.411, 6.725, 18.797], [7.048, 8.12, 19.345], [3.459, 5.881, 19.517], [8.876, 5.841, 17.488], [7.347, 4.457, 17.678], [10.304, 9.784, 17.588], [6.926, 9.423, 17.819], [7.024, 4.046, 23.11], [2.741, 1.308, 17.012], [7.332, 4.997, 15.683], [5.38, 4.849, 17.967], [10.113, 7.196, 15.215], [10.524, 4.045, 23.112], [2.023, 1.618, 18.932], [3.522, 4.046, 23.112], [2.754, 5.344, 13.324], [6.726, 4.946, 13.518], [1.675, 9.172, 17.283], [4.561, 6.001, 13.012], [1.176, 5.76, 15.74], [10.57, 0.75, 16.222], [2.088, 7.775, 19.006], [10.139, 2.721, 14.668], [10.504, 0.722, 19.161], [6.961, 2.963, 19.094], [8.343, 0.387, 17.299], [6.944, 1.982, 14.906], [7.413, 4.676, 10.347], [9.816, 2.684, 11.73], [5.696, 0.462, 14.97], [5.494, -0.011, 16.913], [5.096, 3.285, 19.47], [1.056, 2.983, 12.865]]}, "notes_on_the_results": {"known_limit": "Where our DFT code holds a lanthanide's 4f shell in the core, it uses pslibrary's PAW files with an added f projector. That projector was set by agreement with VASP, so a repeat in VASP isn't wholly independent. "}, "run_times": ["melt and quench of 2 cells with the learned potential PET-MAD, 64 runs (162 atoms): 2,444 to 7,464 s each on 4 vCPUs (AMD EPYC, Intel Xeon).", "r²SCAN relaxation in our DFT code, 128 runs (162 atoms): 111 to 1,557 s each on 16 vCPUs (AMD EPYC, Intel Xeon).", "HSE06 single point in our DFT code, 4 runs (162 atoms): 434 to 1,188 s each on 16 vCPUs (AMD EPYC, Intel Xeon)."]}